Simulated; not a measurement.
{"formula": "K2CoPt2O6", "space_group": "C2/m", "property": "effective masses", "method": {"name": "r²SCAN+U without spin–orbit coupling or phonons, as the bare bands' conductivity masses, averaged over each edge's carriers at 300 K", "program": "The DFT code and BoltzTraP2 26.3.1"}, "notes": ["A carrier's mass is the harmonic mean over directions.", "The distance to the next band is the least at one k-point, among the states within 0.1 eV of the edge.", "A density-of-states mass is that of one band with both spins which would hold as many carriers.", "Spin–orbit coupling on its heavy atoms can change the masses markedly.", "The moments are held in their order, which a real crystal may have lost at 300 K. Another order, even of nearly the same energy, can halve or double a heavy mass.", "These masses can depend strongly on the U, and with the same U two codes differed by a quarter in one of our tests. Real carriers in such a crystal may hop as small polarons, which are left out.", "Coordinates of k are in the reciprocal axes of the conventional cell.", "The remaining notes are on the crystal's structure and ground state.", "In our tests on oxides, the gap in r²SCAN with a U missed measured ones by 0.5 eV on average, and was about as often too wide as too narrow.", "r²SCAN+U can choose the wrong magnetic order, or give one to a crystal that really has none."], "caution": "Some of these results are doubtful; see the notes after them.", "structure": {"cell": {"a": 5.405, "b": 9.417, "c": 6.237, "beta": 106.33}, "sites": [["K", "4g", 0, 0.1645, 0], ["Co", "2c", 0, 0, 0.5], ["Pt", "4h", 0, 0.334, 0.5], ["O", "4i", 0.2889, 0, 0.3323], ["O", "8j", 0.2247, 0.1719, 0.6665]], "relaxed_in": "r²SCAN+U (U = 2.3 eV on Co)", "starting_structure": "a calculated one from the Alexandria database"}, "values": {"electron_mass_mₑ": 1.8, "electron_masses_by_direction_mₑ": {"at 20° from [10−1]": 1.2, "along b": 1.4, "at 11° from [101]": 6.3}, "electron_density_of_states_mass_mₑ": 3.3, "effective_density_of_conduction_states_at_300_K_per_cm3": 1.5e+20, "conduction_bottom_at": "near k = (0.69, 0, −0.28)", "distance_to_the_next_conduction_band_of_its_spin_eV": 0.48, "distance_to_the_conduction_bottom_of_the_other_spin_eV": 0.0, "hole_mass_mₑ": 9.0, "hole_masses_by_direction_mₑ": {"along b": 6.5, "at 8° from the normal to the bc plane": 7.6, "at 8° from c": 21}, "hole_density_of_states_mass_mₑ": 8.1, "effective_density_of_valence_states_at_300_K_per_cm3": 5.7e+20, "valence_top_at": "zone-boundary point k = (0, 1, 0.5)", "distance_to_the_next_valence_band_of_its_spin_eV": 0.0, "distance_to_the_valence_top_of_the_other_spin_eV": 0.08}, "ground_state": {"method": "r²SCAN+U", "program": "dft", "energy_above_hull_meV_per_atom": 0, "magnetic_order": "ferromagnetic", "kind_of_order_is_decided_in_this_method": false}, "notes_on_the_results": {"notes": ["HSE06 puts the valence top at Γ, so the holes' masses may differ from these.", "The remaining notes are on the crystal's structure and ground state.", "The magnetic order is undecided, since the lowest states are too close to rank with confidence."], "on_the_method": {"known_error": "We have no test on magnets or on bands as narrow as its holes', whose masses depend strongly on the functional and the U, and whose real carriers often hop as small polarons."}}, "run_times": {"this_property": ["r²SCAN+U single point with band energies, 6 runs (11 atoms, 240 k-points, spin-polarised): from 19 s (bands at 2 k-points) to 44 s (bands at 320 k-points) on 16 vCPUs, summing to 3.5 min.", "BoltzTraP2, band interpolation and Boltzmann transport (11 atoms, 12 bands, 602 irreducible k-points): 11 s on 4 vCPUs (Intel Xeon).", "Together these used 57 vCPU-minutes."]}}